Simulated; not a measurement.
{"formula": "AgPbAsS3", "space_group": "P2_1/c", "property": "relaxed structure and formation energy", "method": {"name": "r²SCAN", "program": "dft", "known_error": "On compounds other than oxides and halides in our tests, it missed measured formation enthalpies by 0.06 eV per atom and volumes by 1.6% on average. Its competing phases and elements may have used any of our builds. Put on one zero, their energies agreed within 0.13 meV per atom in nine of ten, but about one magnetic run in fifty ended in another state."}, "notes": ["The values with spin–orbit coupling rest on a further run, with no atom moved. All the others leave it out. In our tests on four compounds of Pb, formation energies lay 0.12 eV per atom below measured enthalpies on average without the coupling, and 0.03 below with it.", "The hull is built from a list of measured and predicted phases of these elements, in the same method. Most of those were relaxed by a learned potential and then loosely by DFT, which in a few left the potential's cell as it was.", "In our tests the cohesive energies of 22 transition metals missed by 0.4 eV per atom on average, and a compound carries its elements' errors in proportion.", "Without spin–orbit coupling, which lowers free atoms of Tl, Pb, Bi and Po, the cohesive energy is too high.", "A label such as S1 counts that element's sites, in the structure's order.", "Our list of phases has no other structure of this formula, so none was compared.", "r²SCAN puts Cu's and Ag's filled d levels too high, so such a compound's gap is typically 0.6 to 1.1 eV too narrow, and can close.", "With spin–orbit coupling a gap in r²SCAN is usually too narrow, so it needn't be nearer the real one than the gap without."], "caution": "Some of these results are doubtful; see the notes after them.", "structure": {"cell": {"a": 6.045, "b": 12.667, "c": 7.417, "beta": 90.12}, "sites": [["Ag", "4e", 0.1931, 0.2367, 0.3909], ["Pb", "4e", 0.2581, 0.5877, 0.3393], ["As", "4e", 0.2729, 0.5937, 0.8488], ["S", "4e", 0.0958, 0.1277, 0.6556], ["S", "4e", 0.2794, 0.0497, 0.1636], ["S", "4e", 0.381, 0.7159, 0.6434]], "relaxed_in": "r²SCAN", "before_relaxation": {"source": "a measured one from the Crystallography Open Database", "space_group": "P2_1/c", "cell": {"a": 5.985, "b": 12.632, "c": 7.27, "beta": 91.23}, "sites": [["Ag", "4e", 0.1851, 0.2367, 0.3882], ["Pb", "4e", 0.2521, 0.5889, 0.3383], ["As", "4e", 0.2786, 0.5906, 0.8557], ["S", "4e", 0.0926, 0.123, 0.6528], ["S", "4e", 0.287, 0.0519, 0.1658], ["S", "4e", 0.3817, 0.7145, 0.646]]}}, "values": {"formation_energy_eV_per_atom": -0.346, "energy_above_hull_meV_per_atom": 0, "cohesive_energy_eV_per_atom": 3.25, "band_gap_eV": 1.58, "gap_is_direct": true, "least_direct_gap_eV": 1.58, "density_g_per_cm3": 5.69, "volume_Å3_per_atom": 23.66, "magnetic_order": "none", "formation_energy_with_spin_orbit_eV_per_atom": -0.304, "band_gap_with_spin_orbit_eV": 1.38, "least_direct_gap_with_spin_orbit_eV": 1.38, "dimensions_of_bonding": 3, "is_polar": false, "nearest_neighbours_Å": {"As–S": 2.27, "Ag–S": 2.47, "Pb–S": 2.84}, "neighbours": {"Ag": "4 S at 2.47 to 2.96 Å [AgS₄, with angles of 87 to 151°; 1 more S at 3.42 Å]", "Pb": "6 S at 2.84 to 3.29 Å", "As": "3 S (2 at 2.27 and 1 at 2.28 Å) [AsS₃ trigonal pyramid]", "S1": "1 As at 2.27 Å, 2 Ag at 2.47 and 2.52 Å and 1 Pb at 3.20 Å", "S2": "1 As at 2.28 Å, 3 Pb (1 at 2.84, 1 at 2.97 and 1 at 3.29 Å) and 1 Ag at 2.96 Å", "S3": "1 As at 2.27 Å, 1 Ag at 2.66 Å and 2 Pb at 2.88 and 2.98 Å"}, "shortest_distances_of_other_pairs_Å": {"Pb–As": 3.64, "Ag–Ag": 3.72, "Ag–Pb": 3.73}, "lowest_mixture_of_other_formulas": [{"formula": "Pb9As4S15", "space_group": "R3m", "share_of_atoms": 0.518, "formation_energy_eV_per_atom": -0.497, "structure_is_from": "the Materials Project"}, {"formula": "Ag3AsS3", "space_group": "C2/c", "share_of_atoms": 0.259, "formation_energy_eV_per_atom": -0.17, "structure_is_from": "the Materials Project"}, {"formula": "AgAsS2", "space_group": "R-3", "share_of_atoms": 0.222, "formation_energy_eV_per_atom": -0.177, "structure_is_from": "the Materials Project"}], "energy_above_that_mixture_meV_per_atom": -5}, "measured": ["Measured at an unlisted temperature: a = 5.985 Å, b = 12.632 Å, c = 7.270 Å and β = 91.23° (Wuensch and Nowacki, Zeitschrift für Kristallographie 125, 459, 1967; COD 9008138). The relaxed volume is 3.4% larger. In the measured cell, the relaxed fractional coordinates put every atom within 0.08 Å of its measured place.", "Measured: density 5.822 g/cm³ (marrite, monoclinic, calculated from X-ray cell).", "Measured: volume 22.90 Å³/atom (diffraction)."], "notes_on_the_results": {"notes": ["DFT reaches this structure both by itself and after a learned potential has taken the relaxation's first steps. No distortion of lower symmetry was looked for, except any that an order of spins or orbitals brings, so the crystal may be unstable against one.", "Through its 4 S, Ag shares an edge with 1 Pb, and corners with 2 Ag (Ag–S–Ag 97°), 5 Pb and 4 As. Through its 6 S, Pb shares edges with 1 Ag, 2 Pb and 2 As, and corners with 5 Ag, 4 Pb (Pb–S–Pb 142 to 162°) and 2 As. Through its 3 S, As shares edges with 2 Pb, and corners with 4 Ag and 2 Pb.", "The formation energy is relative to fcc Ag, fcc Pb, black As (not its usual form) and orthorhombic S₈.", "No moments survive from a start with parallel spins.", "The band gap is direct, at a point near k = (0.4, 0, −0.29). Here k is in the reciprocal axes of the conventional cell.", "Its band edges weren't searched for again with spin–orbit coupling, so its gap with that may be too wide."]}, "run_times": {"relaxation_and_ground_state": ["The learned potential PET-MAD, first guess at the structure, which DFT may not use (24 atoms): 21 s on 4 vCPUs (Intel Xeon).", "r²SCAN single point, 2 runs (24 atoms): 15 s (18 k-points, spin-polarised) and 18 s (72 k-points) on 16 vCPUs (AMD EPYC).", "r²SCAN single point, 2 runs (24 atoms): 15 s (12 k-points) and 27 s (16 k-points, spin-polarised) on 4 vCPUs (AMD EPYC).", "r²SCAN relaxation, 3 runs (24 atoms): from 14 s (12 k-points, 6 steps) to 22 s (18 k-points, 7 steps) on 16 vCPUs (AMD EPYC), summing to 57 s.", "r²SCAN single point with band energies, 4 runs (24 atoms, 18 k-points): from 13 s (bands at 17 k-points) to 35 s (bands at 76 k-points) on 16 vCPUs (AMD EPYC), summing to 90 s.", "r²SCAN+SOC single point with band energies (24 atoms, 12 k-points, bands at 14 k-points): 30 s on 16 vCPUs (AMD EPYC).", "Together these used 60 vCPU-minutes."]}}